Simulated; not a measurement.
{"formula": "Cu2V2O7", "space_group": "Fdd2", "property": "altermagnetism and spin splitting", "method": {"name": "r²SCAN", "program": "dft", "known_error": "Its classing of a given order agreed with a second analysis for all 137 antiferromagnets in our tests, and r²SCAN overstated the largest splitting by 40% in the one metal that we set against photoemission (Yang et al., arXiv:2405.12575)."}, "notes": ["A mean splitting is over a k-mesh with points where symmetry allows no splitting, which in our tests made it typically 5% too low, and can hide most of a small one.", "The search can miss an order that alternates from cell to cell, which would be no altermagnet. In our tests on 166 altermagnets that such a search had put below all other sorts of order, a missed one cut that lead by over 25% in a quarter of them, and lay below the altermagnet in two.", "The remaining notes are on the crystal's structure and ground state.", "A real form can lie above another if it is made at high pressure or temperature. DFT can also misrank two forms, as r²SCAN puts rutile above anatase, and hcp Co above bcc.", "r²SCAN can choose the wrong magnetic order, or give one to a crystal that really has none."], "caution": "The crystal's structure or ground state is in some doubt; see the notes after the results.", "structure": {"cell": {"a": 8.592, "b": 20.521, "c": 6.371}, "sites": [["Cu", "16b", 0.1185, 0.0851, 0], ["V", "16b", 0.0957, 0.3002, 0.7309], ["O", "8a", 0, 0, 0.3986], ["O", "16b", 0.0563, 0.248, 0.2714], ["O", "16b", 0.0586, 0.3563, 0.5279], ["O", "16b", 0.0988, 0.0883, 0.7035]], "relaxed_in": "r²SCAN", "starting_structure": "a measured one from the Crystallography Open Database"}, "values": {"is_altermagnet": true, "largest_spin_moment_within_a_sphere_μB": 0.65, "wave_type": "d", "mean_splitting_in_the_top_1_eV_of_filled_states_eV": 0.015, "mean_splitting_in_the_bottom_1_eV_of_empty_states_eV": 0.009, "largest_splitting_in_those_filled_states_eV": 0.113, "is_clearly_below_other_sorts_of_order": true, "best_other_order_less_best_altermagnet_meV_per_magnetic_atom": 2.2}, "measured": ["Measured: ordered moment 0.93 μB (for Cu, neutron diffraction).", "Measured: ordered moment 0.84 μB (for Cu, 5 K, neutron powder diffraction)."], "ground_state": {"method": "r²SCAN", "program": "dft", "energy_above_hull_meV_per_atom": 8, "magnetic_order": "antiferromagnetic"}, "notes_on_the_results": {"notes": ["In the calculated order, spins are opposed in all of the Cu–Cu pairs at 3.14 Å and in all at 4.04 Å. The real crystal's pattern can be another.", "It is an altermagnet, of d-wave type. No translation or inversion takes one spin's atoms to the other's, but a twofold rotation does. So the two spins' bands are split, with a sign that changes across two surfaces through Γ. Of the orders that were searched, the best that isn't an altermagnet lies 2.2 meV per Cu higher. That compares the best order of each sort on the structure and k-points of the search's rougher runs, and so leaves out what each gains by relaxing.", "The splittings leave out spin–orbit coupling, and are between each band and the same band of the other spin at its k-point. The largest splitting found in the top 1 eV of the filled states is 0.11 eV, between −0.62 and −0.51 eV from the valence top, at a point near k = (0, 0.44, 0.29). Bands are paired in order of energy, which understates a splitting where they cross. Here k is in the reciprocal axes of the conventional cell.", "The remaining notes are on the crystal's structure and ground state.", "The crystal lies 8 meV per atom above another structure of this formula, a measured one (COD 9009357) in space group C2/c.", "Without a U, the gap in r²SCAN of a compound with moments on an open d shell can be several times too narrow."]}}